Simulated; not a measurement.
{"formula": "Fe2Ni2Pd2Pt", "space_group": "C2/m", "property": "magnetocrystalline anisotropy and orbital moments", "method": {"name": "r²SCAN with spin–orbit coupling, in the projected form, by second variation, summed by tetrahedra", "program": "dft", "known_error": "On 20 ferromagnetic metals in our tests, given their measured structures and orders, it had the measured easy direction for 16 and the anisotropy constant within a factor of two for 10, but another order can reverse its sign. r²SCAN has no unique form for spins that can tilt. On 60 random magnets with small cells, in the DFT code but with smearing, older PAW data and coarser k-meshes, the spin–orbit part in its multicollinear form, which we trust less, differed from the projected form's by a median of 21%, and had the other sign for 6. In the projected form, second variation came within 10% of self-consistent runs for 56 of the 58 of those that had both."}, "notes": ["The anisotropy field is 2K/M, the magnetic hardness is √(K/μ₀M²), and the bound on the energy product is for a coercivity as large as that field.", "With so heavy an element, second variation can be a third off a self-consistent result.", "The anisotropy is for 0 K, and includes the dipolar energy. We haven't tested the orbital moments against measurements.", "The remaining notes are on the crystal's structure and ground state.", "r²SCAN puts the magnetic metals Cr, Fe and Co too low in energy beside many of their compounds, so one that has been made can seem unstable, most of all where that element is among its competing phases.", "r²SCAN can give a metal moments that are too large, or that the real one lacks, and can choose the wrong order."], "values": {"anisotropy_constant_MJ_per_m3": 0.37, "anisotropy_energy_meV_per_magnetic_atom": 0.054, "easy_axis": "b", "hard_axis": "[102]", "direction_is_clear_of_the_k_point_error": true, "anisotropy_field_T": 0.82, "magnetic_hardness_parameter": 0.6, "bound_on_the_energy_product_kJ_per_m3": 259, "spin_magnetisation_T": 1.14, "orbital_moments_μB": {"spins along b": {"Fe": 0.065, "Ni": 0.054, "Pd": 0.024, "Pt": 0.102}, "spins along [1 0 −0.80]": {"Fe": 0.063, "Ni": 0.055, "Pd": 0.025, "Pt": 0.1}}}, "structure": {"cell": {"a": 8.225, "b": 3.81, "c": 5.947, "beta": 100.15}, "sites": [["Fe", "4i", 0.2904, 0, 0.8327], ["Ni", "4i", 0.1446, 0, 0.4357], ["Pd", "4i", 0.4189, 0, 0.283], ["Pt", "2a", 0, 0, 0]], "relaxed_in": "r²SCAN", "starting_structure": "a calculated one from the Alexandria database"}, "ground_state": {"method": "r²SCAN", "program": "dft", "energy_above_hull_meV_per_atom": 79, "magnetic_order": "ferromagnetic"}, "notes_on_the_results": {"notes": ["Spin–orbit coupling is added to the collinear state by second variation. In r²SCAN the spin moments within atomic spheres are Fe 3.32, Ni 0.87, Pd 0.31, Pt 0.40 μB. The magnetic atoms are taken to be those of Fe and Ni.", "The easiest direction is b. Spins along [1 0 −0.80] cost 0.054 meV per magnetic atom more, and along [102], the hardest, 0.204. The barrier between the first two is K = 0.374 MJ/m³, to within about 0.059 from the k-points and how they are summed.", "In meV per magnetic atom, the energy along [1 0 −0.80] less that along b is made of +0.053 from spin–orbit coupling in second variation with smearing, −0.006 from removing the smearing and +0.006 from the dipolar fields between the atoms (without a sample's shape). Half the change in each element's spin–orbit energy is Fe −0.006, Ni +0.054, Pd +0.016, Pt −0.022. That splits what two elements cause together equally between them, and would add up to the first part if second order were exact.", "Orbital moments are means over a site's atoms, projected on orthogonalised (Löwdin) atomic orbitals, in second variation, and positive where parallel to the atom's spin.", "The dipolar part is summed over the spin density of the run without spin–orbit coupling. It leaves out each atom's field on itself, taking an atom to be all the points that lie nearest to it.", "In its projected form, r²SCAN sees the spin density only along the direction that is being tested, so a tilt of the spins away from that direction has no exchange field.", "The finest k-mesh has 12,960 points. The directions' energies are summed on it by tetrahedra, which have no smearing but converge more slowly with the k-mesh. The density, the spin and orbital moments and the elements' shares have a Gaussian smearing of 0.1 eV. The PAW data and the cutoff, of 627 eV, are the defaults of the DFT code."]}, "run_times": {"this_property": ["r²SCAN single point (7 atoms, 480 k-points, spin-polarised): 62 s on 4 vCPUs (Intel Xeon).", "NumPy and SciPy, dipolar sum over the spin density: 5 s on 4 vCPUs (Intel Xeon).", "r²SCAN single point with force-theorem magnetic anisotropy, continued from the converged state, 2 runs (7 atoms, 480 k-points, spin-polarised): 9.9 min (3,840-point k-mesh for the non-self-consistent bands) and 24 min (12,960-point k-mesh for the non-self-consistent bands) on 4 vCPUs (Intel Xeon).", "Together these used 2.4 vCPU-hours."]}}